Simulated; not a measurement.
{"formula": "Sm3MnAlS7", "space_group": "P6_3", "property": "phonon spectrum", "method": {"name": "harmonic phonons by finite displacements in r²SCAN", "program": "Our DFT code for the forces and phonopy 4.13 for the interpolation, with our own scripts for the force constants and sums", "known_error": "In our tests of r²SCAN on magnetic insulators, mostly with a U, the highest optical frequency at Γ, without any longitudinal shift, was typically 1% from the measured one and at worst 35% (17 crystals), and the entropy, which lacks the spins' part, up to 22% too low (4)."}, "notes": ["The force constants are from frozen waves at 4 distinct wavevectors, on a superlattice that is at least 12 Å across.", "The LO–TO splitting is from Born charges and ε∞ found by perturbation theory in our DFT code with PBEsol+U, on the crystal as relaxed in PBEsol+U, with a U of 3.9 eV on Mn, so the longitudinal modes and the highest frequency are less sure than the rest.", "The optical frequencies at Γ are without the shift of the longitudinal modes.", "The sums over the modes are given whether or not the crystal survives to each temperature, and leave out anharmonicity, thermal expansion and the spins' part.", "The sums also lack the part of the 4f electrons that are held in the core.", "An instability between the calculated wavevectors could be missed, as could a weak one to a uniform strain.", "The Debye temperature is that of a Debye spectrum with the same mean frequency, and can lie far from the usual one, which rests on the sound waves.", "The dispersion's lines are in the reciprocal axes of the conventional cell, and run from Γ up to the wave that doubles the primitive cell. A point with * is interpolated, which is least sure for the lowest branches, and can make a real mode imaginary. At ζ = 0 the longitudinal modes have their shift for that direction.", "Our tests of these vibrations against measurement had no crystal with a partly filled 4f shell in the core.", "The remaining notes are on the crystal's structure and ground state.", "Sm is calculated as trivalent, with its 4f electrons held in the core, so their moment and levels are left out. Its PAW file is pslibrary's, regenerated with an added f projector that was set by agreement with VASP.", "Sm's empty 4f level may really lie below the conduction band, and narrow the gap.", "r²SCAN can choose the wrong magnetic order, or give one to a crystal that really has none."], "caution": "The crystal's structure or ground state is in some doubt; see the notes after the results.", "structure": {"cell": {"a": 9.856, "c": 6.156}, "sites": [["Sm", "6c", 0.15, 0.3784, 0], ["Mn", "2a", 0, 0, 0.3104], ["Al", "2b", "1/3", "2/3", 0.4221], ["S", "2b", "1/3", "2/3", 0.784], ["S", "6c", 0.0954, 0.5745, 0.2715], ["S", "6c", 0.0991, 0.2397, 0.5751]], "relaxed_in": "r²SCAN", "starting_structure": "a calculated one from the Materials Project"}, "values": {"has_imaginary_modes": false, "highest_frequency_cm-1": 492, "optical_frequencies_at_gamma_cm-1": [51, 74, 74, 74, 79, 79, 85, 85, 89, 90, 90, 92, 100, 100, 126, 126, 131, 132, 132, 146, 146, 150, 150, 154, 166, 172, 172, 183, 183, 185, 194, 194, 205, 205, 206, 208, 208, 208, 216, 224, 224, 229, 229, 236, 236, 238, 238, 238, 260, 260, 260, 260, 263, 268, 271, 278, 278, 285, 295, 298, 298, 358, 360, 432, 432, 447, 447, 475, 479], "highest_longitudinal_frequency_at_gamma_cm-1": 491, "frequencies_at_zone_boundary_cm-1": {"M": [44, 45, 52, 53, 68, 69, 74, 77, 78, 81, 86, 88, 91, 94, 95, 95, 103, 106, 119, 124, 135, 139, 144, 145, 149, 153, 159, 169, 173, 178, 182, 184, 190, 195, 197, 198, 204, 205, 209, 211, 212, 222, 223, 228, 229, 231, 236, 238, 240, 241, 244, 253, 254, 256, 272, 274, 275, 277, 281, 281, 293, 294, 299, 301, 359, 359, 432, 443, 448, 451, 476, 478], "A": [55, 55, 57, 57, 67, 67, 68, 68, 71, 71, 94, 94, 95, 95, 98, 98, 114, 114, 127, 127, 131, 131, 142, 142, 150, 150, 154, 154, 182, 182, 185, 185, 190, 190, 202, 202, 205, 205, 213, 213, 215, 215, 217, 217, 229, 229, 236, 236, 244, 244, 246, 246, 258, 258, 265, 265, 275, 275, 282, 282, 291, 291, 293, 293, 365, 365, 439, 439, 440, 440, 490, 490], "L": [55, 55, 63, 63, 68, 68, 70, 70, 77, 77, 84, 84, 93, 93, 103, 103, 108, 108, 128, 128, 134, 134, 140, 140, 152, 152, 155, 155, 182, 182, 189, 189, 197, 197, 200, 200, 204, 204, 209, 209, 216, 216, 221, 221, 225, 225, 229, 229, 239, 239, 249, 249, 261, 261, 267, 267, 274, 274, 283, 283, 288, 288, 296, 296, 365, 365, 439, 439, 440, 440, 488, 488]}, "dispersion_cm-1": {"(ζ, 0, 0)": {"ζ = 0": [0, 0, 0, 51, 74, 74, 74, 79, 79, 85, 85, 89, 90, 90, 92, 100, 100, 126, 126, 131, 131, 132, 146, 150, 150, 154, 157, 166, 172, 172, 183, 185, 191, 194, 194, 205, 205, 207, 207, 208, 216, 218, 224, 229, 229, 236, 236, 237, 238, 238, 243, 260, 260, 260, 263, 268, 271, 278, 278, 285, 292, 295, 298, 299, 358, 360, 432, 447, 447, 447, 475, 479], "ζ = 1/4*": [27, 28, 43, 54, 70, 72, 73, 76, 77, 83, 84, 88, 91, 93, 95, 97, 98, 120, 124, 126, 133, 136, 144, 148, 152, 152, 158, 169, 172, 173, 182, 186, 190, 193, 196, 201, 203, 208, 208, 210, 213, 221, 223, 229, 230, 233, 236, 238, 239, 240, 244, 255, 256, 258, 269, 270, 273, 278, 279, 283, 293, 295, 298, 300, 358, 360, 432, 444, 447, 450, 475, 479], "ζ = 1/2": [44, 45, 52, 53, 68, 69, 74, 77, 78, 81, 86, 88, 91, 94, 95, 95, 103, 106, 119, 124, 135, 139, 144, 145, 149, 153, 159, 169, 173, 178, 182, 184, 190, 195, 197, 198, 204, 205, 209, 211, 212, 222, 223, 228, 229, 231, 236, 238, 240, 241, 244, 253, 254, 256, 272, 274, 275, 277, 281, 281, 293, 294, 299, 301, 359, 359, 432, 443, 448, 451, 476, 478]}, "(ζ, ζ, 0)": {"ζ = 0": [0, 0, 0, 51, 74, 74, 74, 79, 79, 85, 85, 89, 90, 90, 92, 100, 100, 126, 126, 131, 131, 132, 146, 150, 150, 154, 157, 166, 172, 172, 183, 185, 191, 194, 194, 205, 205, 207, 207, 208, 216, 218, 224, 229, 229, 236, 236, 237, 238, 238, 243, 260, 260, 260, 263, 268, 271, 278, 278, 285, 292, 295, 298, 299, 358, 360, 432, 447, 447, 447, 475, 479], "ζ = 1/3*": [46, 56, 56, 57, 62, 62, 72, 72, 82, 84, 84, 88, 94, 95, 95, 97, 107, 107, 117, 125, 125, 140, 146, 146, 150, 150, 158, 169, 175, 180, 180, 185, 185, 198, 198, 198, 203, 203, 211, 212, 212, 224, 225, 228, 228, 235, 237, 237, 240, 240, 240, 253, 254, 254, 274, 274, 276, 279, 281, 285, 285, 298, 298, 302, 359, 359, 432, 446, 446, 451, 477, 477], "ζ = 1/2": [44, 45, 52, 53, 68, 69, 74, 77, 78, 81, 86, 88, 91, 94, 95, 95, 103, 106, 119, 124, 135, 139, 144, 145, 149, 153, 159, 169, 173, 178, 182, 184, 190, 195, 197, 198, 204, 205, 209, 211, 212, 222, 223, 228, 229, 231, 236, 238, 240, 241, 244, 253, 254, 256, 272, 274, 275, 277, 281, 281, 293, 294, 299, 301, 359, 359, 432, 443, 448, 451, 476, 478]}, "(0, 0, ζ)": {"ζ = 0": [0, 0, 0, 51, 74, 74, 74, 79, 79, 85, 85, 89, 90, 90, 93, 100, 100, 126, 126, 131, 131, 131, 146, 146, 150, 150, 158, 167, 172, 183, 183, 185, 194, 194, 205, 205, 206, 207, 208, 208, 214, 224, 224, 229, 229, 233, 236, 236, 238, 238, 238, 260, 260, 260, 260, 263, 271, 271, 278, 278, 295, 298, 298, 299, 359, 360, 432, 432, 447, 447, 479, 491], "ζ = 1/4*": [37, 37, 57, 61, 66, 67, 67, 73, 73, 81, 82, 89, 91, 94, 98, 98, 105, 125, 125, 130, 131, 132, 144, 148, 148, 151, 154, 166, 176, 176, 184, 188, 195, 196, 202, 203, 205, 205, 207, 214, 218, 220, 221, 222, 223, 230, 235, 236, 237, 240, 248, 255, 259, 260, 261, 263, 273, 274, 275, 290, 293, 294, 294, 295, 363, 363, 434, 435, 444, 445, 484, 492], "ζ = 1/2": [55, 55, 57, 57, 67, 67, 68, 68, 71, 71, 94, 94, 95, 95, 98, 98, 114, 114, 127, 127, 131, 131, 142, 142, 150, 150, 154, 154, 182, 182, 185, 185, 190, 190, 202, 202, 205, 205, 213, 213, 215, 215, 217, 217, 229, 229, 236, 236, 244, 244, 246, 246, 258, 258, 265, 265, 275, 275, 282, 282, 291, 291, 293, 293, 365, 365, 439, 439, 440, 440, 490, 490]}}, "density_of_states": {"bin_width_cm-1": 25, "percent_of_modes": [0, 2, 9, 11, 4, 8, 6, 9, 12, 10, 8, 9, 0, 0, 3, 0, 0, 5, 0, 3]}, "mean_frequency_cm-1": 205, "mean_frequency_by_element_cm-1": {"Sm": 103, "Mn": 147, "Al": 339, "S": 238}, "debye_temperature_of_the_mean_frequency_K": 393, "widest_gap_cm-1": 67, "branch_groups": [{"branches": 64, "range_cm-1": [0, 302], "kinetic_energy_percent": {"S": 59, "Sm": 28}}, {"branches": 2, "range_cm-1": [358, 365], "kinetic_energy_percent": {"S": 99}}, {"branches": 4, "range_cm-1": [432, 451], "kinetic_energy_percent": {"Al": 57, "S": 42}}, {"branches": 2, "range_cm-1": [475, 492], "kinetic_energy_percent": {"Al": 62, "S": 38}}], "zero_point_energy_meV_per_atom": 38.1, "vibrational_free_energy_meV_per_atom": {"50 K": 38, "100 K": 34, "200 K": 18, "298 K": -9, "600 K": -132, "1000 K": -354}, "vibrational_entropy_J_per_K_mol_atoms": {"50 K": 3.1, "100 K": 9.7, "200 K": 21.6, "298 K": 30.3, "600 K": 46.8, "1000 K": 59.4}, "isochoric_heat_capacity_J_per_K_mol_atoms": {"50 K": 6.0, "100 K": 13.6, "200 K": 20.4, "298 K": 22.6, "600 K": 24.3, "1000 K": 24.7}, "isochoric_specific_heat_at_298_K_J_per_g_K": 0.359, "mean_on_site_force_constant_N_per_m": {"Sm": 118, "Mn": 79, "Al": 217, "S": 120}, "rms_displacement_along_one_axis_at_298_K_Å": {"Sm": 0.09, "Mn": 0.099, "Al": 0.088, "S": 0.09}, "rms_displacement_along_one_axis_at_0_K_Å": {"Sm": 0.037, "Mn": 0.049, "Al": 0.05, "S": 0.051}, "rms_displacement_by_axis_at_298_K_Å": {"Sm": {"c": 0.094, "perpendicular to c": 0.089}, "Mn": {"c": 0.095, "perpendicular to c": 0.101}, "Al": {"c": 0.078, "perpendicular to c": 0.093}, "S": {"c": 0.09, "perpendicular to c": 0.089}}}, "ground_state": {"method": "r²SCAN", "program": "our DFT code", "energy_above_hull_meV_per_atom": 0, "magnetic_order_without_4f_moments": "antiferromagnetic"}, "notes_on_the_results": {"notes": ["The zone's boundary is listed only where a wave doubles the cell. The softest mode there has 78% of its kinetic energy on Sm and 19% on S, and moves the atoms mostly perpendicular to c. Sm moves furthest.", "The forces are those of its calculated antiferromagnetic order at 0 K.", "The remaining notes are on the crystal's structure and ground state.", "Without a U, the gap in r²SCAN of a compound with moments on an open d shell can be several times too narrow."]}, "run_times": {"this_property": ["Our DFT code, r²SCAN single point, 109 runs (spin-polarised): from 34 s (24 atoms, 72 k-points) to 2.6 min (48 atoms, 36 k-points) on 16 vCPUs (AMD EPYC), summing to 3.0 h.", "Our DFT code, PBEsol+U single point (24 atoms, 36 k-points, spin-polarised): 53 s on 4 vCPUs (AMD EPYC).", "Our DFT code, PBEsol+U single point (24 atoms, 96 k-points, spin-polarised): 32 s on 16 vCPUs (AMD EPYC).", "Our DFT code, PBEsol+U relaxation (24 atoms, 36 k-points, spin-polarised, 8 steps): 2.0 min on 16 vCPUs (AMD EPYC).", "Our DFT code, PBEsol+U single point with band energies, 3 runs (24 atoms, 96 k-points, spin-polarised): from 68 s (bands at 61 k-points) to 75 s (bands at 51 k-points) on 16 vCPUs (AMD EPYC), summing to 3.5 min.", "Our DFT code, PBEsol+U DFPT permittivity and Born charges with their ground state (24 atoms, 45 k-points, 288-point k-mesh for the field's response in a reduced basis, spin-polarised): 5.2 min on 32 vCPUs (Intel Xeon).", "phonopy, phonon spectrum and thermal properties from given force constants (24 atoms): 6 s on 4 vCPUs (AMD EPYC).", "phonopy, phonon density of states from given force constants (24 atoms): 4 s on 4 vCPUs (AMD EPYC).", "phonopy, phonon dispersion from given force constants (24 atoms): 2 s on 4 vCPUs (AMD EPYC).", "Together these used 52 vCPU-hours."]}}